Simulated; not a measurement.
{"formula": "K3NaTl4Br8", "space_group": "R-3m", "property": "band gap", "method": {"name": "HSE06, without phonons or spin–orbit coupling, but for the values that name the coupling", "program": "dft", "known_error": "In our tests on ten halides of Tl or Pb, HSE06 without spin–orbit coupling missed the measured gap by 0.3 eV on average, either way."}, "notes": ["Whether the gap is direct is left open, since the calculated cell is nearly 4 copies of a smaller one, whose bands it folds together.", "The change that spin–orbit coupling makes to the gap is from HSE06 made self-consistent with it.", "In our tests on five halides of Tl or Pb, HSE06's gap with the coupling was 0.4 to 1.0 eV narrower than the measured one."], "structure": {"cell": {"a": 9.127, "c": 22.898}, "sites": [["K", "9d", 0.5, 0, 0.5], ["Na", "3b", 0, 0, 0.5], ["Tl", "3a", 0, 0, 0], ["Tl", "9e", 0.5, 0, 0], ["Br", "6c", 0, 0, 0.2474], ["Br", "18h", 0.1606, 0.8394, 0.5779]], "relaxed_in": "r²SCAN+rVV10", "starting_structure": "a calculated one from the Alexandria database"}, "values": {"band_gap_eV": 3.96, "gap_type": null, "least_direct_gap_eV": null, "band_gap_with_spin_orbit_eV": 3.74}, "ground_state": {"method": "r²SCAN+rVV10", "program": "dft", "energy_above_hull_meV_per_atom": 30, "band_gap_eV": 3.48, "band_gap_with_spin_orbit_eV": 3.24, "magnetic_order": "none"}, "run_times": {"this_property": ["HSE06 single point (16 atoms, 2×2×2 k-mesh): 13 s on 16 vCPUs (Intel Xeon).", "HSE06+SOC single point (16 atoms, 2×2×2 k-mesh): 60 s on 16 vCPUs (Intel Xeon).", "Together these used 19 vCPU-minutes."]}}